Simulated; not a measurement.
{"formula": "RbGdSe4", "space_group": "P4/nbm", "property": "altermagnetism and spin splitting", "method": {"name": "r²SCAN+rVV10", "program": "dft", "known_error": "Its classing of a given order agreed with a second analysis for all 137 antiferromagnets in our tests, so it is as sure as the calculated order and structure."}, "notes": ["In the calculated order, spins are opposed in all of the Gd–Gd pairs at 4.44 Å and in none at 6.29 Å. The real crystal's pattern can be another.", "The remaining notes are on the crystal's structure and ground state.", "r²SCAN+rVV10 can choose the wrong magnetic order, or give one to a crystal that really has none."], "caution": "The crystal's structure or ground state is in some doubt; see the notes after the results.", "values": {"is_altermagnet": false, "largest_spin_moment_within_a_sphere_μB": 7.02}, "structure": {"origin_choice": 2, "cell": {"a": 6.286, "c": 8.52}, "sites": [["Rb", "2a", 0.25, 0.25, 0], ["Gd", "2b", 0.25, 0.25, 0.5], ["Se", "8m", 0.1151, 0.8849, 0.2972]], "relaxed_in": "r²SCAN+rVV10", "starting_structure": "a calculated one from the Open Quantum Materials Database"}, "ground_state": {"method": "r²SCAN+rVV10", "program": "dft", "energy_above_hull_meV_per_atom": 0, "magnetic_order": "antiferromagnetic"}, "notes_on_the_results": {"notes": ["It isn't an altermagnet, since an inversion takes one spin's atoms to the other's, which makes the two spins' bands the same at every k-point. None of the orders that were searched is one.", "The remaining notes are on the crystal's structure and ground state.", "At its size, the gap in r²SCAN+rVV10 is typically 20 to 40% too narrow, by our tests, and can be under half the real one."]}}